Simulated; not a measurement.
{"molecule": "NEt3", "what": "The cross section and rate for the ionisation of triethylamine by electrons, with its polarisability, in the gas", "formula": "C6H15N", "smiles": "CCN(CC)CC", "about": "Each species is calculated as one molecule in vacuum, in its lowest form found. Molecules are chosen to fill series, and some have never been made.", "series": ["The ions of alkylamines, in the gas"], "method": {"structure": "The lowest form found of the neutral, a singlet, from starts that the learned potential OrbMol-v2 proposed. It was relaxed in ωB97X-D3(BJ), in PySCF.", "cross_section": "The binary-encounter-Bethe (BEB) model of Kim and Rudd (Phys. Rev. A 50, 3954), a formula with no fitted constant, on the binding and kinetic energies of Hartree–Fock orbitals from PySCF 2.15.1. Those are in def2-TZVP. The level with the largest share (99%) of the orbital that ωB97X-D3(BJ)'s ion lacks is moved to ωB97M-V's vertical ionisation energy, as is any that lies above that, and the others keep Hartree–Fock's energies, which are often too deep. The rates depend strongly on those levels, so they're rougher than the peak. It's the total over all the ions that a collision gives, but leaves out excitation followed by autoionisation. Orbitals of like energies are listed together.", "on_G₀W₀'s_levels": "The same sum, on ωB97X-D3(BJ)'s orbitals in that basis, with their binding energies from PySCF's G₀W₀ (density-fitted, by analytic continuation), and with no level moved. Each estimates a band of the photoelectron spectrum, without spin–orbit coupling, though beyond about 20 eV a real band often breaks up into satellites. Levels that DFT puts deeper than 40 eV only keep DFT's energies, and are marked so. A level's make-up is Löwdin's, in the free atoms' orbitals.", "dipole_and_polarisability": "ωB97M-V without its VV10 term, in PySCF, with all electrons in x2c-TZVPPall and diffuse functions. The polarisability is the electronic part alone, from the dipole in small static fields."}, "checks_against_measurements": ["On 13 measured peak cross sections of main-group molecules (etchants, CO2 and halides of Si, Ga, Ge and Sn), BEB on Hartree–Fock's levels is off by a mean of 1.54 Å² (20.6%), and it misses the limits that were set beforehand (20% in values, 50% in their differences, and 85% of those with the right sign). Its mean signed error is -9.8%, and its largest is 3.71 Å². Its differences between related molecules are 38% off, and 10 of the 11 that are clearly not zero have the right sign. On those 13, BEB on G₀W₀'s levels is off by 22.7%, and misses the limits too. On 7 more (alcohols, oxides of nitrogen and C2H2), which are too few to judge, the two are off by 12.5% and 20.6%, or 16.1% and 19.5% with a rough value for SiMe4.", "The rates, and the cross sections away from the peak, aren't checked.", "On 240 measured photoelectron bands up to 20 eV, of 50 small closed-shell molecules with no metal (matched in order), G₀W₀ is off by a mean of 0.24 eV (1.6%) and at most 1.0 eV, which passes the limit of 3% that was set beforehand. On 58 measured first bands of closed shells, many with heavy atoms, G₀W₀ is off by a mean of 0.15 eV (1.3%) and at most 0.5 eV, which passes the limit of 3% that was set beforehand. Radicals' aren't checked.", "On 16 measured polarisabilities (of hydrides, halides, three metallocenes and OsO4), ωB97M-V is off by a mean of 0.31 Å³ (3.6%), which passes the limit of 6% that was set beforehand, as do its trends. Its mean signed error is -2.2%, and its largest is 0.93 Å³. Its differences between related molecules are 11% off, and 23 of the 23 that are clearly not zero have the right sign."], "vertical_ionisation_energy_eV": {"ωB97M-V": 7.98, "PBE0-D3(BJ)": 7.79, "r²SCAN-D4": 7.7, "B2GP-PLYP-D3(BJ)": 7.95, "CCSD(T)": 8.05}, "Hartree–Fock_orbitals_[binding_eV,kinetic_eV,electrons]": [[9.3, 44.7, 2, "moved to the ionisation energy"], [12.6, 35.2, 4], [12.9, 32.4, 2], [13.3, 31.7, 2], [13.8, 30.0, 4], [14.3, 29.8, 2], [14.8, 28.5, 2], [15.3, 28.1, 4], [15.9, 34.0, 2], [16.4, 25.5, 2], [17.9, 26.3, 4], [20.4, 36.1, 2], [22.4, 37.2, 2], [23.6, 34.2, 2], [26.0, 37.8, 2], [27.7, 36.2, 4], [33.2, 45.0, 2], [305.5, 435.9, 12], [422.8, 601.9, 2]], "BEB_cross_section_Å²": {"8 eV": 0.00389, "10 eV": 0.373, "12 eV": 0.723, "15 eV": 1.96, "20 eV": 5.86, "30 eV": 12.0, "50 eV": 17.2, "70 eV": 18.5, "100 eV": 18.1, "200 eV": 14.4, "500 eV": 8.43, "1000 eV": 5.11}, "its_peak": {"eV": 76, "Å²": 18.5}, "BEB_rate_coefficient_for_Maxwellian_electrons_m³_per_s": {"kT = 2 eV": {"value": 4.9e-16, "with_the_methods'_highest_and_lowest_ionisation_energies": [4.7e-16, 5.6e-16]}, "kT = 3 eV": {"value": 3.4e-15, "with_the_methods'_highest_and_lowest_ionisation_energies": [3.3e-15, 3.7e-15]}, "kT = 5 eV": {"value": 2.2e-14, "with_the_methods'_highest_and_lowest_ionisation_energies": [2.2e-14, 2.3e-14]}, "kT = 10 eV": {"value": 1.2e-13, "with_the_methods'_highest_and_lowest_ionisation_energies": [1.2e-13, 1.2e-13]}}, "on_G₀W₀'s_levels": {"G₀W₀_levels_[binding_eV,kinetic_eV,electrons,make-up]": [[8.2, 45.8, 2, "66% N 2p"], [11.9, 35.0, 4, "52% C 2p, 36% H 1s"], [12.2, 33.2, 2, "56% C 2p, 36% H 1s"], [12.5, 33.7, 2, "66% C 2p, 30% H 1s"], [13.0, 30.5, 4, "55% C 2p, 38% H 1s"], [13.4, 30.7, 2, "66% C 2p, 29% H 1s"], [14.0, 29.5, 2, "62% C 2p, 32% H 1s"], [14.4, 28.8, 4, "65% C 2p, 29% H 1s"], [14.7, 34.3, 2, "62% C 2p"], [15.4, 25.9, 2, "63% C 2p, 29% H 1s"], [16.5, 26.6, 4, "58% C 2p, 22% H 1s"], [18.5, 36.9, 2, "35% C 2p, 33% H 1s"], [20.1, 38.5, 2, "39% C 2s, 33% H 1s"], [21.1, 35.1, 2, "34% C 2s, 30% H 1s"], [22.9, 38.8, 2, "44% C 2s, 29% H 1s"], [24.2, 37.1, 4, "57% C 2s, 25% H 1s"], [28.3, 45.6, 2, "39% N 2s, 31% C 2s"], [279.6, 435.5, 12, "99% C 1s", "DFT's"], [391.7, 601.4, 2, "100% N 1s", "DFT's"]], "BEB_cross_section_Å²": {"10 eV": 0.293, "12 eV": 0.627, "15 eV": 2.48, "20 eV": 7.04, "30 eV": 13.8, "50 eV": 19.3, "70 eV": 20.5, "100 eV": 19.9, "200 eV": 15.7, "500 eV": 9.13, "1000 eV": 5.52}, "its_peak": {"eV": 74, "Å²": 20.5}, "BEB_rate_coefficient_for_Maxwellian_electrons_m³_per_s": {"kT = 2 eV": 4.9e-16, "kT = 3 eV": 3.8e-15, "kT = 5 eV": 2.5e-14, "kT = 10 eV": 1.4e-13}, "agreement": "Its first level, at 8.25 eV, is 3% above ωB97M-V's vertical ionisation energy. Its peak is 11% above that on Hartree–Fock's levels, and its rate at kT = 3 eV is 12% above theirs."}, "in_ωB97M-V": {"dipole_moment_D": 0.57, "mean_polarisability_Å³": 12.9}, "atoms_in_ωB97X-D3(BJ)_Å": "C 0.000 0.000 0.000; C -1.185 0.052 -0.957; N -2.442 0.441 -0.323; C -3.547 0.313 -1.268; C -4.921 0.546 -0.649; C -2.391 1.728 0.370; C -2.142 2.964 -0.502; H 0.862 -0.473 -0.496; H 0.321 1.001 0.327; H -0.251 -0.590 0.895; H -0.936 0.707 -1.821; H -1.343 -0.954 -1.380; H -3.507 -0.716 -1.665; H -3.420 0.981 -2.149; H -5.090 1.602 -0.389; H -5.708 0.256 -1.362; H -5.041 -0.057 0.264; H -1.612 1.663 1.145; H -3.336 1.852 0.920; H -2.123 3.872 0.122; H -2.933 3.098 -1.258; H -1.178 2.904 -1.032", "run_times": ["ωB97X-D3(BJ) relaxations of a neutral species, with its vibrations, and its single points in four functionals and with spin–orbit coupling, and its ions at that structure, its Hartree–Fock orbitals and its dipole in small fields, in PySCF (22 atoms): 636 s on 8 vCPUs (AMD EPYC).", "ωB97X-D3(BJ) single points of a neutral and its cation, with the neutral's Hartree–Fock orbitals and G0W0 levels, in PySCF (22 atoms): 65 s on 8 vCPUs (Intel Xeon)."]}